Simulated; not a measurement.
{"formula": "BaAl4S7", "space_group": "Pmn2_1", "property": "point defect", "of": {"defect": "F on S's site", "site": ["S", "2a", 0, 0.856, 0.5152]}, "method": {"name": "r²SCAN supercell at one k-point, searched from several starting structures in PBEsol, corrected for its size, and set against HSE06's band edges", "program": "VASP 6.6.1, with our DFT code for the band edges and the permittivity, and pydefect 0.10.1 for the correction", "known_error": "Twenty donors' levels were 0.15 eV from measured ones on average, but the seven deeper than 0.1 eV were 0.4 off and the worst 1.4; formation energies were 0.5 eV off for Schottky and Frenkel pairs, nearly all in halides, and a like calculation of neutral oxygen vacancies was 0.8 eV off."}, "notes": ["The remaining notes are on the crystal's structure and ground state.", "The gap in r²SCAN is typically 20 to 30% too narrow, by our tests."], "caution": "Some of these results are doubtful; see the notes after them.", "values": {"host_band_gap_eV": 4.15, "stable_charges": [1, -1], "transition_levels": [{"charges": "+1/-1", "above_valence_band_eV": 3.14, "below_conduction_band_eV": 1.01}], "formation_energy_with_fermi_level_at_valence_band_top_eV": {"+1": -1.61, "-1": 4.68}, "formation_energy_with_fermi_level_in_mid_gap_eV": 0.47, "growth_for_these_energies": {"favours_the_defect": "most", "chemical_potentials_from_elements_at_0_K_eV": {"F": -5.16, "S": -2.08}, "in_equilibrium_with": ["elemental Al", "solid BaAl₂S₄ (structure by analogy)", "solid AlF₃ from the Materials Project"]}}, "structure": {"cell": {"a": 14.908, "b": 6.253, "c": 5.924}, "sites": [["Ba", "2a", 0, 0.1566, 0], ["Al", "4b", 0.1194, 0.6711, 0.4009], ["Al", "4b", 0.2479, 0.1848, 0.4179], ["S", "2a", 0, 0.856, 0.5152], ["S", "4b", 0.1168, 0.3283, 0.5058], ["S", "4b", 0.1193, 0.6939, 0.0232], ["S", "4b", 0.2511, 0.1672, 0.0286]], "relaxed_in": "r²SCAN", "starting_structure": "a measured one from the Crystallography Open Database"}, "ground_state": {"method": "r²SCAN", "program": "our DFT code", "energy_above_hull_meV_per_atom": 0, "magnetic_order": "none"}, "notes_on_the_results": {"notes": ["Charges from +1 to −1 were calculated, in a supercell of 96 atoms whose images lie 12.5 Å apart. There, at one mean-value k-point, away from Γ, VASP relaxed twelve defect structures with PBEsol, and then, with r²SCAN, the best at each charge that the defect held. A relaxation stops, often at its first step in the second functional, once it is predicted to gain under 4 meV more in the first or 8 meV in the second, and that gain is counted. One that runs out of steps may have up to 50 meV left. The size correction (after Kumagai and Oba) uses a static permittivity of 11.4 to 14.5 by axis. Of three sites it is on the one that is lowest at a charge of +1, by 0.23 and 1.13 eV in PBEsol. Its other charges were started only there, and on another site its levels may differ. Of the four sites that S has, only three were calculated.", "Aligned by the mean electrostatic potential, HSE06's valence-band top lies 0.46 eV below r²SCAN's, and its conduction-band bottom 0.11 eV above r²SCAN's, whose gap is 3.58 eV with the supercell's settings. Unless it is said below, a deep level stays put while those edges move, so its depth changes by that edge's shift.", "The level (+1/−1) takes more than one electron at once (negative U), and there the charge 0 lies 0.19 eV higher with its electron self-trapped (and its self-interaction taken out).", "At a charge of +1, it has 2 Al at 1.85 Å, where S had 2 Al at 2.23 Å, and lies 0.8 Å off the site. At a charge of −1, it has 1 Al at 1.74 Å, where S had 2 Al at 2.23 Å (of which 1 Al is now 3.22 Å away), and lies 1.2 Å off the site, and one Al atom has moved 0.7 Å towards the defect's site.", "The following capture's numbers are only for information, and aren't settled, since one of its two states is never stable. At a charge of 0 the defect can capture a hole from the valence-band top, which frees 3.33 eV. The atoms then move, by 6.0 amu^½ Å in mass-weighted distance, and give 1.36 eV to phonons, so the emission peaks at 1.97 eV. Of that relaxation, 0.20 eV is the correction for the cell's size, mostly for the ions' polarisation beyond it. The motion and its forces are only those within the cell. By the forces that set off that motion, the phonons' mean energy is 36 meV, and so the Huang–Rhys factor is 38. That makes the band 0.52 eV wide at half its height in the cold, and 0.67 eV at 300 K. The two states' parabolas cross 0.72 eV up, which is the classical barrier to capture without light. Any error in HSE06's gap passes into these energies. This capture is at the level (+1/0), 3.33 eV above the valence-band top and 0.82 eV below the conduction-band bottom. That isn't among the levels above, since the state at a charge of 0 misses being stable by 0.19 eV where it comes nearest. In that state the electron traps itself. 43% of its orbital is on one Al, with 29% in all on three S and 8% on one F nearby. The Al's bond to F, of 1.85 Å, lengthens by 0.21 Å, and its 3 bonds to S, of 2.20 to 2.26 Å, lengthen by between 0.11 and 0.24 Å. The Al moves 0.34 Å relative to those neighbours.", "With the Fermi level at the valence-band top, the formation energy is 1.73 eV at a charge of 0. By these runs that charge is never stable.", "F₂ is taken as no richer than at 1000 K and 1 bar, and all else is at 0 K. With the Fermi level less than 1.61 eV above the valence-band top its energy is below zero, so it would form until it had pushed the Fermi level back.", "Only the nearest neighbours are listed, so longer bonds may be left out. HSE06 often makes so wide a gap too narrow, by a few tenths of an eV or, in the widest, by over 2 eV, so levels may lie further from one edge or both than is given, and one just inside the true gap may be missed. The edges' error also passes into the formation energies of charged states, and of those with a shallow or localised carrier."]}, "run_times": {"this_property": ["Our DFT code, r²SCAN single point (24 atoms, 18 k-points): 18 s on 4 vCPUs (AMD EPYC).", "Our DFT code, HSE06 single point with band energies (24 atoms, 12 k-points, bands at 3 k-points): 92 s on 16 vCPUs (AMD EPYC).", "Our DFT code, r²SCAN single point with band energies (24 atoms, 36 k-points, bands at 4 k-points): 26 s on 4 vCPUs (AMD EPYC).", "Our DFT code, r²SCAN DFPT Γ-point phonons, permittivity and Born charges with their ground state (24 atoms, 18 k-points, further k-points of its own for the field's response): 72 s on 16 vCPUs (AMD EPYC).", "Our DFT code, r²SCAN DFPT Γ-point phonons with their ground state (24 atoms, 72 k-points): 2.1 min on 16 vCPUs (AMD EPYC).", "pydefect, finite-size charge corrections, 14 runs: 3 to 7 s each on 4 vCPUs (AMD EPYC), summing to 48 s.", "Its runs, timed or not, include those on the perfect crystal, and any on an element, but not those behind its hull of competing phases."]}}